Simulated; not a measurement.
{"fragment": "Al(CH3)2", "formula": "AlC2H6", "covered_by": "Cl*, 14 in the cell, or 9.6 a nm²", "face": "θ-CuAl₂(001)", "about": "Part of a network of reactions for the thermal atomic layer deposition of CuAl2 on itself. The slab was cut from the crystal at rev-vdW-DF2's lattice (a = 6.044, c = 4.870 Å), and is 7.1 Å thick, with its lowest 55% of atoms held and Al outermost. In rev-vdW-DF2 it had the lowest surface energy of 29 endings of 9 low-index faces that aren't polar, each in its smallest cell, at chemical potentials midway between those of the film's equilibria with its two neighbouring solids. In rev-vdW-DF2's tests of this slab with Cl, CO and an adatom, a finer k-mesh than the energies' moved an energy of adsorption by up to 0.07 eV (5.8%), a wider cell (where the site was the same) by 0.02 eV (1.8%), and more held layers by 0.10 eV (8.0%), where the percentages are of those energies' mean size. The film is taken to be this form of the crystal, though it may grow in another, or be amorphous.", "method": "Plane-wave PAW DFT in our DFT code. rev-vdW-DF2 made the structures and vibrations, from starts that learned potentials proposed, and r²SCAN+rVV10, optB88-vdW and RPBE are single points on those structures. optB88-vdW is close kin to rev-vdW-DF2, so their agreement shows little. RPBE has no dispersion, so it binds large fragments too weakly, to the slab and to each other. A star marks what is adsorbed. Energies are electronic, with no zero-point energy unless they say so. PET-MAD ran with D3 dispersion. The slab is Al64Cu24, with its lowest 48 atoms held, in a cell of 1.46 nm² by 27.5 Å, with a dipole correction. Its k-mesh is 3×3 for structures and 3×3 for energies, which are extrapolated from a Gaussian smearing of 0.2 eV. Each energy had a search for lower electronic states. rev-vdW-DF2's also tested for a magnet, and the other methods have spin only where it found one. In a bond or a structure the slab's atoms are marked (s) and the layer's (l), and z is from the slab's highest atom under the layer alone. Atoms count as bonded within 1.22 times the sum of their covalent radii plus 0.1 Å, and hollows of different stacking aren't told apart. Wavenumbers are with the slab held still, so by the reduced mass the stretch of a bond to one of its atoms is too low, by up to about half where that atom is much the lighter. The layer is held still too, so the stretch of a heavy atom's bond to one of its light atoms can be several times too low. The layer's copies are spectators, and whatever the equation names is added to them. Every structure has that same count, which stay whole on the slab but are arranged anew, and its energy is taken against the layer alone, as its own search arranged it, which needn't be the lowest way. What is added can squeeze the spectators into the rest of a small cell, which can cost more than on a wide face at this coverage. Only a metal atom that is added, bare or in a complex, may bond to spectators, and not if one of its ligands is their like. Any other bond to one counts as another species, and so as another step. Whether such a layer would form, or last at a process's temperature, isn't tested here.", "the_layer_alone_in_rev-vdW-DF2": {"copies_by_their_bonds": {"Cl to 2 Al": 8, "Cl to 1 Al": 5, "Cl to 3 Al": 1}, "it_rebuilds_the_face": "It moves atoms of the slab by up to about 1.7 Å."}, "known_errors": ["Against 9 binding energies of H, O and small molecules on Ru, Rh and Ir, derived from measurements, the mean absolute error was 0.33 eV (29% of the mean size) in rev-vdW-DF2, 0.49 (43%) in r²SCAN+rVV10, 0.33 (29%) in optB88-vdW and 0.29 (25%) in RPBE. In rev-vdW-DF2, all of them were too strong. RPBE's error is mostly that of NH₃ and two alkanes, which it binds too weakly or not at all. In rev-vdW-DF2, 7 differences between them of over 0.2 eV (0.61 on average) were 25% off, and 100% had the right sign. So rev-vdW-DF2 missed our pass mark (0.2 eV and 25%, with differences under 50% off and 85% right in sign). Trends between faces are barely tested. No measured case had a halogen, a precursor or a large ligand, or was on Mo or a compound.", "In all 26 whole reactions that were checked against tabulated enthalpies (of metal halides, carbonyls and RuO₄), all four methods put the way from the gaseous precursor to the film too far uphill, by a mean 1.6 to 1.9 eV a molecule (47% to 57% of the mean size). Their spread doesn't show this error, and how it's shared among the steps is unknown.", "That check is of clean faces. Among spectators only two values were checked, water's binding among O on Ru and CO's barrier to burning among O on Rh (with 0.44 of a layer, against the measured 0.5), and the mean absolute error was 0.18 eV (20% of the mean size) in rev-vdW-DF2, 0.33 (37%) in r²SCAN+rVV10, 0.18 (21%) in optB88-vdW and 0.27 (30%) in RPBE. These are too few for a pass.", "A lower arrangement may exist. A fragment that is no step's reactant has seldom had such a start.", "Of 161 random states and tops on covered faces, a search twice as long from another seed found one lower by over 0.1 eV for 29 (18%), by 1.12 eV at most, and only a higher one for 25. It found one for 1 of the 2 that had none.", "In 14 random cases with no spin in the narrower cells, VASP's r²SCAN+rVV10 gave the saddles' heights over their two ends within 0.008 eV of this program's on average (1.0% of their mean size), and 0.04 eV at worst."], "search": "The learned potential PET-MAD relaxed 120 starts, and then 192 changes to the lowest. Some were set aside, as one of the slab's atoms left its site (27 starts); a spectator rose out of contact with the slab (9 starts); it broke up (5 starts). Another learned potential relaxed the lowest again. DFT relaxed 5 of the proposed structures.", "reaction": "Al(solid) + 2 CH4(g) → Al(CH3)2* + H2(g)", "its_energy_eV": {"covered": {"rev-vdW-DF2": 0.33, "r²SCAN+rVV10": 0.46, "optB88-vdW": 0.07, "RPBE": 0.77, "range": "0.70 eV, 172% of their mean size (0.39 eV without RPBE)", "signs": "agree"}, "clean": {"rev-vdW-DF2": 0.77, "r²SCAN+rVV10": 0.75, "optB88-vdW": 0.66, "RPBE": 1.39}}, "rise_from_the_clean_face_eV": {"rev-vdW-DF2": -0.45, "r²SCAN+rVV10": -0.29, "optB88-vdW": -0.59, "RPBE": -0.61, "range": "0.32 eV, 66% of their mean size (0.30 eV without RPBE)", "signs": "agree"}, "in_rev-vdW-DF2": {"bonded": "it lies clear of the slab; Al to a spectator's Cl (×2)", "bonded_on_the_clean_face": "Al to 4 Al and 1 Cu; C to 1 Al", "bonds_to_the_slab_Å": "none, and the nearest contact is 3.96 Å", "own_bonds_Å": {"Al1–C2": 1.95, "C2–H3": 1.1, "C2–H4": 1.1, "C2–H5": 1.1, "Al1–C6": 1.96, "C6–H7": 1.1, "C6–H8": 1.1, "C6–H9": 1.1}, "bader_charge_e": 0.88, "bader_charges_e": {"Al1": 2.28, "C2": -0.73, "H3": -0.0, "H4": 0.01, "H5": 0.02, "C6": -0.72, "H7": 0.0, "H8": 0.01, "H9": 0.01}, "work_function_eV": {"the_layer_alone": 5.34, "with_it": 5.1}, "wavenumbers_cm-1": "62 75 92 100 106 156 162 226 235 565 609 622 692 704 718 1191 1196 1399 1400 1406 1408 2935 2939 3005 3011 3011 3020", "to_the_nearest_spectators_Å": ["Al1–Cl(l) 2.33", "Al1–Cl(l) 2.37", "H8–Cl(l) 3.57"], "structure_Å": "Al1 0.00 0.00 3.24; C2 1.18 -1.09 4.34; H3 0.90 -1.01 5.40; H4 2.24 -0.79 4.25; H5 1.12 -2.15 4.05; C6 -1.57 0.99 3.86; H7 -1.66 0.88 4.96; H8 -2.50 0.61 3.42; H9 -1.51 2.06 3.64; Cl(l) -0.70 -1.22 1.38; Cl(l) 1.42 1.48 2.06; Cl(l) -4.02 -0.52 0.39"}, "notes": ["Al(CH3)2* is bound differently on the clean face (Al to 4 Al and 1 Cu; C to 1 Al), so the two faces' values are of unlike states."], "notes_on_the_results": {"doubts": ["Al(CH3)2*, with the layer, moves an atom of the slab by about 2.05 Å, so it doesn't simply lie on the face as that was cut."]}, "run_times": ["a search for a fragment's layers with the learned potential PET-MAD (108 atoms): 1,717 s on 16 vCPUs (AMD EPYC).", "anneals by molecular dynamics, and relaxations with a learned potential, and not DFT (102 atoms): 121 s on one shared H100.", "relaxations with a learned potential, and not DFT, 2 runs (102 to 111 atoms): 2 s each on one shared H100.", "rev-vdW-DF2 relaxation of a slab in our DFT code, 10 runs (102 to 111 atoms): 93 to 1,040 s each on 16 vCPUs (AMD EPYC, Intel Xeon).", "rev-vdW-DF2 single point on a slab in our DFT code, with a search for lower electronic states, 6 runs (102 to 111 atoms): 47 to 992 s each on 16 vCPUs (AMD EPYC, Intel Xeon).", "a search for a fragment's poses with the learned potential PET-MAD (97 atoms): 646 s on 16 vCPUs (AMD EPYC).", "a search for a fragment's poses among spectators with the learned potential PET-MAD (111 atoms): 1,270 s on 16 vCPUs (Intel Xeon).", "r²SCAN+rVV10 single point on a slab in our DFT code, with a search for lower electronic states, 3 runs (102 to 111 atoms): 221 to 376 s each on 16 vCPUs (AMD EPYC, Intel Xeon).", "optB88-vdW single point on a slab in our DFT code, with a search for lower electronic states, 3 runs (102 to 111 atoms): 95 to 209 s each on 16 vCPUs (Intel Xeon).", "RPBE single point on a slab in our DFT code, with a search for lower electronic states, 3 runs (102 to 111 atoms): 44 to 54 s each on 16 vCPUs (AMD EPYC).", "rev-vdW-DF2 force constants of an adsorbate by finite differences in our DFT code, 2 runs (111 atoms): 864 to 6,612 s each on 16 vCPUs (AMD EPYC, Intel Xeon)."]}